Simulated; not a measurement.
{"formula": "TiGa", "space_group": "P4/mmm", "property": "shifts of the vibrations at Γ with pressure", "method": {"name": "harmonic modes at Γ, from force constants by perturbation theory in r²SCAN, in cells with 2% less and more volume, with the shape and atoms relaxed", "program": "The DFT code, with our own scripts for the modes and their slopes", "known_error": "In our only test on a metal, Sb, the slope was nearly twice the measured one, while in 14 insulators without moments, half of 62 measured slopes, all under 10 cm⁻¹ per GPa, were met within 0.4."}, "notes": ["A Grüneisen parameter is −d ln ν/d ln V, and a slope is that times the frequency over the bulk modulus, both at zero pressure and 0 K.", "In our tests on 20 non-magnetic metals in r²SCAN, 1.5 times the k-points along each axis changed the highest line's Grüneisen parameter by 3% or less in 18, and by 10 and 14% in the other two.", "In our tests, two codes' Grüneisen parameters differed by up to 0.15 for lines above 170 cm⁻¹, and mostly by up to 0.4 for those from 90 to 150, and none under 90 was compared.", "The k-points can move a metal's low modes far: in our tests a denser mesh raised one by half in one metal, and made a large imaginary one real in another."], "caution": "Some of these results are doubtful; see the notes after them.", "structure": {"cell": {"a": 2.795, "c": 3.95}, "sites": [["Ti", "1a", 0, 0, 0], ["Ga", "1d", 0.5, 0.5, 0.5]], "relaxed_in": "r²SCAN", "starting_structure": "a calculated one from the Materials Project"}, "values": {"highest_mode_slope_cm-1_per_GPa": 4.0, "highest_mode_gruneisen_parameter": 1.86, "least_gruneisen_parameter_of_modes_from_50_cm-1": 1.75, "modes": [{"frequency_cm-1": 202, "symmetry": "Eu", "allowed_in": "infrared", "gruneisen_parameter": 1.75, "slope_cm-1_per_GPa": 2.8, "kinetic_energy_and_motion": "Ti 59%, Ga 41%"}, {"frequency_cm-1": 271, "symmetry": "A2u", "allowed_in": "infrared", "gruneisen_parameter": 1.86, "slope_cm-1_per_GPa": 4.0, "kinetic_energy_and_motion": "Ti 59%, Ga 41%"}], "bulk_modulus_GPa": 126, "percent_change_of_axes_for_1_percent_of_volume": {"a": 0.34, "c": 0.32}}, "ground_state": {"method": "r²SCAN", "program": "dft", "energy_above_hull_meV_per_atom": 0, "magnetic_order": "none"}, "notes_on_the_results": {"notes": ["If it's really a metal, free electrons largely hide the infrared lines.", "A separate calculation of its harmonic spectrum, by frozen waves, found no imaginary mode at its own wavevectors."]}, "run_times": {"this_property": ["r²SCAN relaxation in a fixed cell, 7 runs (2 atoms, 6,760 k-points, 1 step): 11 to 15 s each on 4 vCPUs (AMD EPYC), summing to 96 s.", "r²SCAN DFPT Γ-point phonons with their ground state, 3 runs (2 atoms, 6,358 k-points): 67 to 73 s each on 16 vCPUs (AMD EPYC), summing to 3.5 min.", "Together these used 62 vCPU-minutes."]}}